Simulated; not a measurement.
{"formula": "Y3Ge2", "space_group": "P4/mbm", "property": "magnetic ground state among collinear orders", "method": {"name": "r²SCAN", "program": "dft", "known_error": "On metals with no moment on V to Ni or in an f shell in our tests, it told rightly whether a magnet has a net moment or is an antiferromagnet in 4 of 7, gave moments to 7 of 18 that have no magnetic order, and made weak magnets' moments several times too large. Its competing phases and elements may have used one too. Put on one zero, their energies agreed within 0.13 meV per atom in nine of ten, but about one magnetic run in fifty ended in another state."}, "notes": ["The moments are spins alone, and a site's is that within a sphere whose radius is about 0.4 of its atom's shortest bond.", "A label such as Y1 counts that element's sites, in the structure's order."], "caution": "Some of these results are doubtful; see the notes after them.", "structure": {"cell": {"a": 7.587, "c": 4.255}, "sites": [["Y", "2a", 0, 0, 0], ["Y", "4h", 0.1726, 0.6726, 0.5], ["Ge", "4g", 0.376, 0.876, 0]], "relaxed_in": "r²SCAN", "starting_structure": "a calculated one from the Alexandria database"}, "values": {"magnetic_order": "ferromagnetic", "kind_of_order_is_decided_in_this_method": false, "net_moment_μB_per_formula_unit": 0.65, "magnetisation_T": 0.062, "site_moments_μB": {"Y1": 0.11, "Y2": 0.08}, "spin_polarisation_at_fermi_level_percent": -2, "list_of_orders": [{"order": "parallel spins", "energy_meV_per_magnetic_atom": 0}, {"order": "no moments", "energy_meV_per_magnetic_atom": 4.1}]}, "ground_state": {"method": "r²SCAN", "program": "dft", "energy_above_hull_meV_per_atom": 80}, "notes_on_the_results": {"notes": ["By their coarse meshes of k-points, the list's energies can be several meV off.", "The polarisation is averaged over about 0.1 eV, and is negative since it favours the minority spin.", "The magnetic order is undecided, since a rougher run with opposed spins, which are slight within the atomic spheres, ended near or below parallel spins and wasn't followed up. The values are for the lowest of the other states. DFT often gives a metal weak moments that the real one lacks, so this one's may not be real.", "No state is clearly lower than this one, of those found from seven collinear starts. The list's distances and energies, per Y, are from rougher runs with fewer k-points, on the structure relaxed from parallel spins. With the two compared states relaxed and with the full k-points, the best other state lies 4.2 meV per Y higher. One rougher run, whose opposed spins are slight within the atomic spheres, ended 3.7 meV per Y above parallel spins, and isn't counted among the other states. So their lead may be smaller."]}}